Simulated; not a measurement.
{"formula": "LaSbS2Br2", "space_group": "P2_1/c", "property": "one free layer's structure and bands, and the energy to peel it off the crystal", "method": {"name": "r²SCAN+rVV10, with HSE06 for the gap that is marked so", "program": "dft", "known_error": "In our tests its exfoliation energies lay within the wide scatter of measurements for three crystals and 35% under the one measurement for a fourth, the gaps of 11 monolayers were on average a fifth narrower than tunnelling spectra give on a substrate (which itself narrows them), and the ionisation energies of three dichalcogenides were within 0.15 eV of the usual values on a substrate, so that with the narrow gaps their affinities came out 0.4 to 0.6 eV too large, while wide-gap BN's ionisation energy was 1.5 eV too small. Those tests were all without HSE06."}, "notes": ["X lies along the layer's a, and Y along its b.", "The layer's other figures leave out spin–orbit coupling.", "The layer was relaxed with about 14 Å of vacuum between its images, keeping its symmetry, and wasn't tested for distortions or unstable vibrations. Its cell is converged to about 0.3% by its stress, with any steps made between relaxations in fixed cells.", "The space group and the ground state are the bulk crystal's, as are the sizes of the errors in the later notes, though their warnings about the method hold for the layer too.", "The remaining notes are on the crystal's structure and ground state.", "The gap in r²SCAN+rVV10 is typically 20 to 30% too narrow, by our tests."], "caution": "Some of these results are doubtful; see the notes after them.", "values": {"exfoliation_energy_meV_per_Å2": 20.6, "exfoliation_energy_meV_per_atom": 70, "layer_band_gap_eV": 2.73, "layer_gap_is_direct": null, "layer_least_direct_gap_eV": 2.73, "layer_least_direct_gap_at": "X", "layer_band_gap_hse06_eV": 3.37, "layer_band_gap_with_spin_orbit_eV": 2.64, "layer_ionisation_energy_eV": 6.06, "layer_electron_affinity_eV": 3.33, "layer_magnetic_order": "none", "layer_thickness_between_outermost_nuclei_Å": 7.13, "layer_strain_when_freed_percent": {"least": -1.7, "greatest": -0.4}, "layer_spacing_in_the_crystal_Å": 8.35, "shortest_contact_between_layers_Å": 3.18}, "structure": {"free_layer": {"layer_group_in_its_standard_setting": "p2_1/m11", "cell": {"a": 8.642, "b": 9.186, "gamma": 90.0}, "columns": ["element", "x", "y", "height_Å"], "atoms": [["La", 0.6227, 0.25, -0.211], ["La", 0.8787, 0.75, -0.023], ["La", 0.1213, 0.25, 0.023], ["La", 0.3773, 0.75, 0.211], ["Sb", 0.3715, 0.0604, -3.371], ["Sb", 0.3715, 0.4396, -3.371], ["Sb", 0.6285, 0.5604, 3.371], ["Sb", 0.6285, 0.9396, 3.371], ["S", 0.1699, 0.25, -3.566], ["S", 0.5788, 0.25, -3.403], ["S", 0.3638, 0.0534, -0.97], ["S", 0.3638, 0.4466, -0.97], ["S", 0.6362, 0.5534, 0.97], ["S", 0.6362, 0.9466, 0.97], ["S", 0.4212, 0.75, 3.403], ["S", 0.8301, 0.75, 3.566], ["Br", 0.6129, 0.75, -2.108], ["Br", 0.14, 0.75, -2.079], ["Br", 0.8856, 0.0584, -1.468], ["Br", 0.8856, 0.4416, -1.468], ["Br", 0.1144, 0.5584, 1.468], ["Br", 0.1144, 0.9416, 1.468], ["Br", 0.86, 0.25, 2.079], ["Br", 0.3871, 0.25, 2.108]], "relaxed_in": "r²SCAN+rVV10"}, "bulk_crystal": {"cell": {"a": 8.796, "b": 9.226, "c": 17.235, "beta": 104.43}, "sites": [["La", "4e", 0.1125, 0.1307, 0.2354], ["La", "4e", 0.3775, 0.6239, 0.256], ["Sb", "4e", 0.2277, 0.6584, 0.9462], ["Sb", "4e", 0.2328, 0.0464, 0.9569], ["S", "4e", 0.0287, 0.6498, 0.4492], ["S", "4e", 0.1613, 0.6699, 0.8017], ["S", "4e", 0.1644, 0.0703, 0.8121], ["S", "4e", 0.4262, 0.6481, 0.4483], ["Br", "4e", 0.0532, 0.617, 0.1261], ["Br", "4e", 0.3375, 0.5668, 0.6573], ["Br", "4e", 0.3419, 0.1801, 0.6647], ["Br", "4e", 0.4223, 0.1208, 0.3685]], "relaxed_in": "r²SCAN+rVV10", "starting_structure": "a measured one from the Crystallography Open Database"}}, "ground_state": {"method": "r²SCAN+rVV10", "program": "dft", "energy_above_hull_meV_per_atom": 0, "magnetic_order": "none"}, "notes_on_the_results": {"notes": ["The layer's gap comes out indirect, with its valence top at Γ and its conduction bottom at X, but by under 0.1 eV, too little for the method to settle.", "In HSE06, by the DFT code, at the same positions and without spin–orbit coupling, the layer's gap is 3.37 eV, direct or nearly so. The crystal's gap in HSE06 is 2.99 eV.", "In the DFT code's r²SCAN+rVV10, the layer's gap is 2.64 eV with spin–orbit coupling and 2.73 eV without.", "The shortest contact between the crystal's layers is Sb–S, which may be partly a chemical bond, unlike those in the van der Waals crystals of our tests."]}, "run_times": {"this_property": ["r²SCAN+rVV10 single point, 18 runs: from 7 s (24 atoms, 9 k-points, cell with vacuum) to 33 s (48 atoms, 18 k-points) on 16 vCPUs, summing to 5.5 min.", "r²SCAN+rVV10 relaxation in a fixed cell, 4 runs (24 atoms, 9 k-points, cell with vacuum): from 16 s (5 steps) to 27 s (7 steps) on 16 vCPUs (AMD EPYC), summing to 82 s.", "r²SCAN+rVV10 single point with band energies, 4 runs (24 atoms, 9 k-points, cell with vacuum): from 18 s (bands at 27 k-points) to 28 s (bands at 22 k-points) on 16 vCPUs (AMD EPYC), summing to 89 s.", "HSE06 single point with band energies, 2 runs (4 k-points): 46 s (24 atoms, bands at 1 k-point, cell with vacuum) and 1.8 min (48 atoms, bands at 3 k-points) on 32 vCPUs.", "r²SCAN+rVV10+SOC single point with band energies (24 atoms, 9 k-points, bands at 15 k-points, cell with vacuum): 53 s on 16 vCPUs (AMD EPYC).", "Together these used 3.8 vCPU-hours."]}}